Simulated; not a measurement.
{"material": "LaScO₃/KNbO₃ on K₀.₅Ag₀.₅Ta₀.₅Sb₀.₅O₃(001)", "family": "junctions of perovskite oxides", "design": {"substrate": "K0.5Ag0.5Ta0.5Sb0.5O3", "face": "001", "first": "LaScO3", "second": "KNbO3"}, "junction": "LaScO₃/KNbO₃ on K₀.₅Ag₀.₅Ta₀.₅Sb₀.₅O₃(001)", "structure": "perovskite", "substrate": "K₀.₅Ag₀.₅Ta₀.₅Sb₀.₅O₃", "face": "(001)", "method": {"program": "dft", "version": "0.2.0 for most permittivities and relaxations of superlattices", "settings": "PAW at 520 eV. Each layer is relaxed in r²SCAN as a strained bulk crystal. Its band edges are those of a dielectric-dependent hybrid, which is PBE0 with its share of exact exchange set once to the inverse of the layer's electronic permittivity in r²SCAN. r²SCAN adds the shifts from a finer k-mesh and from spin–orbit coupling. The potentials at the atoms of an r²SCAN superlattice line up the two layers, whose middles are held while the interfaces relax, and the barriers are the mean of its two interfaces'."}, "check_against_measurements": {"summary": "The barrier for holes was compared with five measured junctions (Schafranek et al., 2011; Treske et al., 2015; Baniecki et al., 2017; Kim et al., 2019; Hoffmann et al., 2026), which are too few for a verdict. Two of the five are photoemission values that their authors think 0.3 and 0.4 eV too small, and two more junctions were left out since laboratories disagree. Its mean error was 0.58 eV in a value, more than the measured values' mean size of 0.34 eV, and 0.43 eV in a change between two junctions, which beats predicting no change (0.73 eV) only through one of the five. Two barriers calculated as 1.1 eV were measured as 0.16 and 0.30 eV, and one calculated as −0.54 eV as 0.15 eV. HSE06, which hadn't been chosen beforehand, did better on the same five, with 0.37 eV in a value and 0.16 eV in a change. The barrier for electrons did worse than predicting no change, with a mean error of 1.2 eV on six junctions, whose values were derived from valence offsets and gaps, or from tunnelling fits that their authors call underestimates (Kim et al., 2017 and 2019; Cho et al., 2021). Alloys and the gaps are unchecked.", "properties": {"barrier for holes": {"bar": "missed, with too few cases, an error in a change of 0.43 eV, against a bar of 0.35 and 0.73 for predicting no change, and an error in a value of 0.58 eV, against a bar of 0.17", "least_change_taken_as_resolved": "0.75 eV"}}, "failed": {"barrier for electrons": "an error in a change of 0.83 eV, against a bar of 0.13 and 0.27 for predicting no change"}}, "warnings": "An alloy is one small ordered cell, the interfaces are undoped, and the atoms don't vibrate. Whether a layer could be grown, or would relax its strain, separate or take another structure, is untested. Each bulk layer keeps a centre of inversion, so a ferroelectric is calculated unpolarised. The superlattice's free planes can polarise. In five junctions with a titanate, barring their moves in the plane changed the r²SCAN line-up by up to 0.05 eV. Relaxed in the DFT code's r²SCAN, eleven alloys' lattice constants lay from 0.1% below to 0.8% above the interpolated ones, so an alloy's strains can be out by that much. Two B cations in equal amounts are in rock-salt order, whose gap may be far from a random alloy's. The layers share an AO plane at one interface and a BO₂ plane at the other, and the barriers are the mean of the two. Those planes leave no charge even where the cations' valences differ, so any electron gas is left out.", "definitions": "The barrier for electrons is the second layer's conduction edge less the first's, and that for holes is the first's valence edge less the second's. Of the four methods, the last is the result, and the only one that the check against measurements speaks of. The substrate only sets the lattice in the plane. Strain is positive under tension, against a lattice that in an alloy is interpolated linearly between calculated ones.", "barriers_from_the_first_layer_into_the_second_eV": {"r²SCAN": {"electrons": -2.796, "holes": 0.28}, "HSE06": {"electrons": -3.23, "holes": 0.274}, "dielectric-dependent hybrid": {"electrons": -3.273, "holes": 0.048}, "that hybrid with spin–orbit coupling": {"electrons": -3.318, "holes": 0.049}}, "calculated_alignment": "between straddling and staggered, as one barrier is under 0.1 eV", "layers": [{"material": "LaScO₃", "is_an_ordered_model_of_an_alloy": false, "strains_along_the_cell_vectors_in_the_plane_percent": [-2.65, -2.65], "principal_strains_in_the_plane_percent": [-2.65, -2.65], "strain_along_the_growth_percent": 2.27, "mean_bonds_A": {"Sc–O": 2.082}, "mean_B_O_B_angles_degrees": {"in the plane": 147.9, "across the plane": 151.4}, "electronic_permittivity_r2scan": 4.66, "share_of_exact_exchange": 0.215, "orbitals_of_the_edges_r2scan": {"valence": {"O 2p": 0.958, "Sc 3p": 0.005, "La 5p": 0.011, "La 5d": 0.019, "La 4f": 0.006}, "conduction": {"O 2p": 0.028, "Sc 3d": 0.633, "La 5d": 0.118, "La 4f": 0.22}}, "gap_eV": {"r²SCAN": 4.496, "HSE06": 5.824, "dielectric-dependent hybrid": 6.211, "that hybrid with spin–orbit coupling": 6.211}, "structure_before_relaxing_A": {"symbols": ["O", "O", "O", "O", "O", "O", "O", "O", "O", "O", "O", "O", "Sc", "Sc", "Sc", "Sc", "La", "La", "La", "La"], "cell": [[5.581, 0.0, 0.0], [0.0, 5.581, 0.0], [0.0, 0.0, 8.238765]], "positions": [[1.255725, 1.534775, -0.205987], [4.046225, 1.255725, 0.205987], [1.534775, 4.325275, -0.205987], [4.325275, 4.046225, 0.205987], [0.279026, 0.0, 2.059691], [2.511474, 2.7905, 2.059691], [1.255725, 1.534775, 4.325369], [4.046225, 1.255725, 3.913396], [1.534775, 4.325275, 4.325369], [4.325275, 4.046225, 3.913396], [-0.279026, 0.0, 6.179074], [3.069526, 2.7905, 6.179074], [0.0, 0.0, 0.0], [2.7905, 2.7905, 0.0], [0.0, 0.0, 4.119383], [2.7905, 2.7905, 4.119383], [2.7905, 0.0, 2.059691], [0.0, 2.7905, 2.059691], [2.7905, 0.0, 6.179074], [0.0, 2.7905, 6.179074]]}, "structure_after_relaxing_A": {"symbols": ["O", "O", "O", "O", "O", "O", "O", "O", "O", "O", "O", "O", "Sc", "Sc", "Sc", "Sc", "La", "La", "La", "La"], "cell": [[5.581, 0.0, 0.0], [0.0, 5.581, 0.0], [0.0, 0.0, 8.291155]], "positions": [[1.130361, 1.662736, 7.866038], [3.920861, 1.127764, 0.425117], [1.660139, 4.453236, 7.866038], [4.450639, 3.918264, 0.425117], [0.511546, 0.134381, 2.072789], [2.278954, 2.924881, 2.072789], [1.130361, 1.662736, 4.570694], [3.920861, 1.127764, 3.720461], [1.660139, 4.453236, 4.570694], [4.450639, 3.918264, 3.720461], [5.069454, -0.134381, 6.218366], [3.302046, 2.656119, 6.218366], [0.0, 0.0, -0.0], [2.7905, 2.7905, -0.0], [0.0, 0.0, 4.145578], [2.7905, 2.7905, 4.145578], [2.852914, -0.20953, 2.072789], [-0.062414, 2.58097, 2.072789], [2.728086, 0.20953, 6.218366], [0.062414, 3.00003, 6.218366]]}}, {"material": "KNbO₃", "is_an_ordered_model_of_an_alloy": false, "strains_along_the_cell_vectors_in_the_plane_percent": [-1.26, -1.26], "principal_strains_in_the_plane_percent": [-1.26, -1.26], "strain_along_the_growth_percent": 0.49, "mean_bonds_A": {"Nb–O": 1.985}, "mean_B_O_B_angles_degrees": {"in the plane": 179.9, "across the plane": 179.9}, "electronic_permittivity_r2scan": 5.67, "share_of_exact_exchange": 0.176, "orbitals_of_the_edges_r2scan": {"valence": {"O 2p": 1.0}, "conduction": {"Nb 4d": 1.0}}, "gap_eV": {"r²SCAN": 1.98, "HSE06": 2.867, "dielectric-dependent hybrid": 2.986, "that hybrid with spin–orbit coupling": 2.941}, "structure_before_relaxing_A": {"symbols": ["O", "O", "O", "O", "O", "O", "O", "O", "O", "O", "O", "O", "Nb", "Nb", "Nb", "Nb", "K", "K", "K", "K"], "cell": [[5.581, 0.0, 0.0], [0.0, 5.581, 0.0], [0.0, 0.0, 8.052849]], "positions": [[1.255725, 1.534775, -0.20135], [4.046225, 1.255725, 0.20135], [1.534775, 4.325275, -0.20135], [4.325275, 4.046225, 0.20135], [0.27901, 0.0, 2.013212], [2.51149, 2.7905, 2.013212], [1.255725, 1.534775, 4.227774], [4.046225, 1.255725, 3.825075], [1.534775, 4.325275, 4.227774], [4.325275, 4.046225, 3.825075], [-0.27901, 0.0, 6.039637], [3.06951, 2.7905, 6.039637], [0.0, 0.0, 0.0], [2.7905, 2.7905, 0.0], [0.0, 0.0, 4.026424], [2.7905, 2.7905, 4.026424], [2.7905, 0.0, 2.013212], [0.0, 2.7905, 2.013212], [2.7905, 0.0, 6.039637], [0.0, 2.7905, 6.039637]]}, "structure_after_relaxing_A": {"symbols": ["O", "O", "O", "O", "O", "O", "O", "O", "O", "O", "O", "O", "Nb", "Nb", "Nb", "Nb", "K", "K", "K", "K"], "cell": [[5.581, 0.0, 0.0], [0.0, 5.581, 0.0], [0.0, 0.0, 8.031094]], "positions": [[1.394107, 1.396377, 8.030353], [4.184607, 1.394123, 0.00074], [1.396393, 4.186877, 8.030353], [4.186893, 4.184623, 0.00074], [0.000875, 0.000122, 2.007773], [2.789625, 2.790622, 2.007773], [1.394107, 1.396377, 4.016287], [4.184607, 1.394123, 4.014807], [1.396393, 4.186877, 4.016287], [4.186893, 4.184623, 4.014807], [5.580125, -0.000122, 6.02332], [2.791375, 2.790378, 6.02332], [0.0, -0.0, 0.0], [2.7905, 2.7905, 0.0], [0.0, -0.0, 4.015547], [2.7905, 2.7905, 4.015547], [2.790461, 1.5e-05, 2.007773], [3.9e-05, 2.790515, 2.007773], [2.790539, -1.5e-05, 6.02332], [-3.9e-05, 2.790485, 6.02332]]}}], "superlattice": {"thicknesses_A": {"KNbO₃": 22.1, "LaScO₃": 26.9}, "atoms_held": [1, 3, 6, 8, 11, 14, 17, 20, 23, 26, 29, 31, 34, 36, 39, 42, 45, 48, 51, 53, 56, 59, 63, 66, 70, 73, 76, 79, 82, 85, 89, 92, 95, 98, 102, 105, 108, 111, 115, 118], "structure_before_relaxing_A": {"symbols": ["O", "O", "O", "O", "O", "O", "O", "O", "O", "O", "O", "O", "O", "O", "O", "O", "O", "O", "O", "O", "O", "O", "O", "O", "O", "O", "O", "O", "O", "O", "O", "O", "O", "Nb", "Nb", "Nb", "Nb", "Nb", "Nb", "Nb", "Nb", "Nb", "Nb", "Nb", "K", "K", "K", "K", "K", "K", "K", "K", "K", "K", "K", "O", "O", "O", "O", "O", "O", "O", "O", "O", "O", "O", "O", "O", "O", "O", "O", "O", "O", "O", "O", "O", "O", "O", "O", "O", "O", "O", "O", "O", "O", "O", "O", "O", "O", "O", "O", "O", "O", "O", "Sc", "Sc", "Sc", "Sc", "Sc", "Sc", "Sc", "Sc", "Sc", "Sc", "Sc", "Sc", "Sc", "La", "La", "La", "La", "La", "La", "La", "La", "La", "La", "La", "La", "La"], "cell": [[5.581, 0.0, 0.0], [0.0, 5.581, 0.0], [0.0, 0.0, 49.031762]], "positions": [[1.394107, 1.396377, 49.031022], [1.394107, 1.396377, 8.030353], [1.394107, 1.396377, 16.061447], [4.184607, 1.394123, 8.031834], [4.184607, 1.394123, 16.062928], [1.396393, 4.186877, 49.031022], [1.396393, 4.186877, 8.030353], [1.396393, 4.186877, 16.061447], [4.186893, 4.184623, 8.031834], [4.186893, 4.184623, 16.062928], [0.000875, 0.000122, 2.007773], [0.000875, 0.000122, 10.038867], [0.000875, 0.000122, 18.069961], [2.789625, 2.790622, 2.007773], [2.789625, 2.790622, 10.038867], [2.789625, 2.790622, 18.069961], [1.394107, 1.396377, 4.016287], [1.394107, 1.396377, 12.047381], [1.394107, 1.396377, 20.078475], [4.184607, 1.394123, 4.014807], [4.184607, 1.394123, 12.045901], [4.184607, 1.394123, 20.076995], [1.396393, 4.186877, 4.016287], [1.396393, 4.186877, 12.047381], [1.396393, 4.186877, 20.078475], [4.186893, 4.184623, 4.014807], [4.186893, 4.184623, 12.045901], [4.186893, 4.184623, 20.076995], [5.580125, 5.580878, 6.02332], [5.580125, 5.580878, 14.054414], [2.791375, 2.790378, 6.02332], [2.791375, 2.790378, 14.054414], [2.791375, 2.790378, 22.085508], [0.0, -0.0, 0.0], [0.0, -0.0, 8.031094], [0.0, -0.0, 16.062188], [2.7905, 2.7905, 8.031094], [2.7905, 2.7905, 16.062188], [0.0, -0.0, 4.015547], [0.0, -0.0, 12.046641], [0.0, -0.0, 20.077735], [2.7905, 2.7905, 4.015547], [2.7905, 2.7905, 12.046641], [2.7905, 2.7905, 20.077735], [2.790461, 1.5e-05, 2.007773], [2.790461, 1.5e-05, 10.038867], [2.790461, 1.5e-05, 18.069961], [3.9e-05, 2.790515, 2.007773], [3.9e-05, 2.790515, 10.038867], [3.9e-05, 2.790515, 18.069961], [2.790539, 5.580985, 6.02332], [2.790539, 5.580985, 14.054414], [5.580961, 2.790485, 6.02332], [5.580961, 2.790485, 14.054414], [5.580961, 2.790485, 22.085508], [1.130361, 1.662736, 23.73318], [1.130361, 1.662736, 32.024335], [1.130361, 1.662736, 40.31549], [3.920861, 1.127764, 24.583414], [3.920861, 1.127764, 32.874569], [3.920861, 1.127764, 41.165724], [3.920861, 1.127764, 0.425117], [1.660139, 4.453236, 23.73318], [1.660139, 4.453236, 32.024335], [1.660139, 4.453236, 40.31549], [4.450639, 3.918264, 24.583414], [4.450639, 3.918264, 32.874569], [4.450639, 3.918264, 41.165724], [4.450639, 3.918264, 0.425117], [0.511546, 0.134381, 26.231086], [0.511546, 0.134381, 34.522241], [0.511546, 0.134381, 42.813396], [2.278954, 2.924881, 26.231086], [2.278954, 2.924881, 34.522241], [2.278954, 2.924881, 42.813396], [1.130361, 1.662736, 28.728991], [1.130361, 1.662736, 37.020146], [1.130361, 1.662736, 45.311301], [3.920861, 1.127764, 27.878758], [3.920861, 1.127764, 36.169913], [3.920861, 1.127764, 44.461068], [1.660139, 4.453236, 28.728991], [1.660139, 4.453236, 37.020146], [1.660139, 4.453236, 45.311301], [4.450639, 3.918264, 27.878758], [4.450639, 3.918264, 36.169913], [4.450639, 3.918264, 44.461068], [5.069454, 5.446619, 22.085508], [5.069454, 5.446619, 30.376663], [5.069454, 5.446619, 38.667818], [5.069454, 5.446619, 46.958973], [3.302046, 2.656119, 30.376663], [3.302046, 2.656119, 38.667818], [3.302046, 2.656119, 46.958973], [0.0, -0.0, 24.158297], [0.0, -0.0, 32.449452], [0.0, -0.0, 40.740607], [2.7905, 2.7905, 24.158297], [2.7905, 2.7905, 32.449452], [2.7905, 2.7905, 40.740607], [2.7905, 2.7905, -0.0], [0.0, -0.0, 28.303875], [0.0, -0.0, 36.59503], [0.0, -0.0, 44.886185], [2.7905, 2.7905, 28.303875], [2.7905, 2.7905, 36.59503], [2.7905, 2.7905, 44.886185], [2.852914, 5.37147, 26.231086], [2.852914, 5.37147, 34.522241], [2.852914, 5.37147, 42.813396], [5.518586, 2.58097, 26.231086], [5.518586, 2.58097, 34.522241], [5.518586, 2.58097, 42.813396], [2.728086, 0.20953, 22.085508], [2.728086, 0.20953, 30.376663], [2.728086, 0.20953, 38.667818], [2.728086, 0.20953, 46.958973], [0.062414, 3.00003, 30.376663], [0.062414, 3.00003, 38.667818], [0.062414, 3.00003, 46.958973]]}, "structure_after_relaxing_A": {"symbols": ["O", "O", "O", "O", "O", "O", "O", "O", "O", "O", "O", "O", "O", "O", "O", "O", "O", "O", "O", "O", "O", "O", "O", "O", "O", "O", "O", "O", "O", "O", "O", "O", "O", "Nb", "Nb", "Nb", "Nb", "Nb", "Nb", "Nb", "Nb", "Nb", "Nb", "Nb", "K", "K", "K", "K", "K", "K", "K", "K", "K", "K", "K", "O", "O", "O", "O", "O", "O", "O", "O", "O", "O", "O", "O", "O", "O", "O", "O", "O", "O", "O", "O", "O", "O", "O", "O", "O", "O", "O", "O", "O", "O", "O", "O", "O", "O", "O", "O", "O", "O", "O", "Sc", "Sc", "Sc", "Sc", "Sc", "Sc", "Sc", "Sc", "Sc", "Sc", "Sc", "Sc", "Sc", "La", "La", "La", "La", "La", "La", "La", "La", "La", "La", "La", "La", "La"], "cell": [[5.581, 0.0, 0.0], [0.0, 5.581, 0.0], [0.0, 0.0, 49.031762]], "positions": [[1.219465, 1.493849, 48.571963], [1.394107, 1.396377, 8.030353], [1.358032, 1.41124, 16.039708], [4.184607, 1.394123, 8.031834], [4.152658, 1.398393, 16.084763], [1.496254, 4.374939, 48.561169], [1.396393, 4.186877, 8.030353], [1.355732, 4.180229, 16.041228], [4.186893, 4.184623, 8.031834], [4.143342, 4.206641, 16.082518], [0.131393, 0.014396, 1.946175], [0.000875, 0.000122, 10.038867], [0.052275, 0.004971, 18.069307], [2.689117, 2.799147, 2.07057], [2.789625, 2.790622, 10.038867], [2.702167, 2.795334, 18.065819], [1.366081, 1.394382, 4.054068], [1.394107, 1.396377, 12.047381], [1.366312, 1.415074, 20.231178], [4.172369, 1.379691, 3.978693], [4.184607, 1.394123, 12.045901], [4.081624, 1.298589, 19.982326], [1.358667, 4.181185, 4.052652], [1.396393, 4.186877, 12.047381], [1.501959, 4.299439, 20.253069], [4.168632, 4.20732, 3.979339], [4.186893, 4.184623, 12.045901], [4.272505, 4.103342, 19.967796], [5.561313, 5.582054, 6.020037], [5.580125, 5.580878, 14.054414], [2.798499, 2.79173, 6.047332], [2.791375, 2.790378, 14.054414], [3.000855, 2.719922, 21.999377], [-0.044797, 0.019943, 0.035556], [0.0, 0.0, 8.031094], [0.073657, -0.002001, 16.059164], [2.7905, 2.7905, 8.031094], [2.854851, 2.789527, 16.059278], [0.08007, -0.002449, 4.072965], [0.0, 0.0, 12.046641], [-0.038605, 0.095581, 20.090064], [2.860798, 2.787787, 3.964128], [2.7905, 2.7905, 12.046641], [2.810672, 2.903943, 20.085246], [2.823405, -0.012548, 2.015904], [2.790461, 1.5e-05, 10.038867], [2.792049, 0.020426, 18.038583], [0.000427, 2.780495, 2.017453], [3.9e-05, 2.790515, 10.038867], [0.010858, 2.803522, 18.045667], [2.810524, 5.580765, 6.032832], [2.790539, 5.580985, 14.054414], [5.593343, 2.79013, 6.0351], [5.580961, 2.790485, 14.054414], [5.614382, 2.890967, 22.176052], [1.275401, 1.542348, 23.90704], [1.130361, 1.662736, 32.024335], [1.12802, 1.663971, 40.314684], [3.968737, 1.112262, 24.434725], [3.920861, 1.127764, 32.874569], [3.917396, 1.127444, 41.158543], [4.055911, 1.198421, -0.019491], [1.78297, 4.50514, 23.854529], [1.660139, 4.453236, 32.024335], [1.65916, 4.455191, 40.313893], [4.452765, 3.93571, 24.64783], [4.450639, 3.918264, 32.874569], [4.449723, 3.918089, 41.159249], [4.414429, 4.039479, -0.018048], [0.50046, 0.10583, 26.255871], [0.511546, 0.134381, 34.522241], [0.496774, 0.133142, 42.791907], [2.313918, 2.918383, 26.250951], [2.278954, 2.924881, 34.522241], [2.284506, 2.924834, 42.789461], [1.144887, 1.659436, 28.730024], [1.130361, 1.662736, 37.020146], [1.085671, 1.69675, 45.236427], [3.934041, 1.124851, 27.870701], [3.920861, 1.127764, 36.169913], [3.885042, 1.093355, 44.486137], [1.673874, 4.450012, 28.735933], [1.660139, 4.453236, 37.020146], [1.69407, 4.491927, 45.232369], [4.476873, 3.901888, 27.898933], [4.450639, 3.918264, 36.169913], [4.47781, 3.883902, 44.493605], [5.271038, 5.562023, 22.015561], [5.073405, 5.44699, 30.382075], [5.069454, 5.446619, 38.667818], [5.162603, 5.495954, 46.913735], [3.309814, 2.651788, 30.383926], [3.302046, 2.656119, 38.667818], [3.201562, 2.690944, 46.899011], [0.064511, -0.042961, 24.199563], [0.0, 0.0, 32.449452], [-0.005949, 0.000591, 40.726504], [2.790126, 2.79269, 24.21018], [2.7905, 2.7905, 32.449452], [2.79198, 2.791098, 40.726882], [2.789903, 2.825983, -0.029553], [0.008197, -0.006081, 28.311396], [0.0, 0.0, 36.59503], [0.012055, -0.00388, 44.848731], [2.811251, 2.792793, 28.314213], [2.7905, 2.7905, 36.59503], [2.766344, 2.787719, 44.851708], [2.870992, 5.389685, 26.202923], [2.852914, 5.37147, 34.522241], [2.841779, 5.369236, 42.798832], [5.552322, 2.575499, 26.235526], [5.518586, 2.58097, 34.522241], [5.520844, 2.578852, 42.801268], [2.755668, 0.220597, 22.271069], [2.731974, 0.209049, 30.377406], [2.728086, 0.20953, 38.667818], [2.762876, 0.180872, 46.910469], [0.069974, 2.999114, 30.371105], [0.062414, 3.00003, 38.667818], [-0.006004, 2.958935, 46.918382]]}}, "run_times": ["r²SCAN relaxation of a strained layer in the DFT code, 4 runs (20 atoms): 24 to 91 s each on 16 vCPUs (Intel Xeon).", "r²SCAN bands and permittivity of a strained layer in the DFT code, 2 runs (20 atoms): 84 to 112 s each on 16 vCPUs (Intel Xeon).", "r²SCAN, HSE06, dielectric-dependent hybrid and spin–orbit levels of a strained layer in the DFT code, 2 runs (20 atoms): 170 to 267 s each on 16 vCPUs (Intel Xeon).", "r²SCAN relaxation of the superlattice (120 atoms): 346 s on 16 vCPUs (Intel Xeon)."]}